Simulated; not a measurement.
{"formula": "Sr2YRuO6", "space_group": "Fm-3m", "property": "magnetic ordering temperature, exchange couplings and magnons", "method": {"name": "r²SCAN linear response, with a classical Monte Carlo", "program": "The DFT code and UppASD 6.0.2", "known_error": "On insulators it came within a fifth of the measured ordering temperature for 10 of 16 in our first test, but within a quarter for only 3 of 11 in a second, where it gave 0.5 to 5 times the measured one."}, "notes": ["These values belong to the calculated collinear order, which may well not be the real one, and another order would have others.", "The spins are turned slightly, with all the electrons free to relax, and the energy is mapped on E = −Σ J e·e over pairs of unit vectors, so a positive J favours parallel spins.", "The response is on a k-mesh of 108 points, with 212 empty bands and a smearing of 0.05 eV.", "The model leaves out anisotropy, which can hold a collinear order against a small gain.", "The Curie–Weiss temperature is much rougher than an ordering temperature, and can have the wrong sign where couplings compete.", "A coupling's neighbours are the number of such pairs that an atom of its first site has, on average.", "With the same couplings, quantum spins S would have mean-field and Curie–Weiss temperatures (S + 1)/S times as large as these classical ones.", "The remaining notes are on the crystal's structure and ground state.", "r²SCAN can choose the wrong magnetic order, or give one to a crystal that really has none."], "caution": "Some of these results are doubtful; see the notes after them.", "values": {"neel_temperature_K": null, "mean_field_temperature_K": null, "curie_weiss_temperature_K": -348, "model_keeps_the_order": false, "magnon_bandwidth_meV": null, "mean_spins_with_what_they_induce_μB": {"Ru": 2.87}, "chief_couplings": [{"pair": "Ru–Ru", "distance_Å": 5.81, "neighbours": 4, "spins": "parallel", "J_meV": -10.7}, {"pair": "Ru–Ru", "distance_Å": 5.81, "neighbours": 8, "spins": "opposed", "J_meV": -6.5}, {"pair": "Ru–Ru", "distance_Å": 8.22, "neighbours": 4, "spins": "parallel", "J_meV": 1.1}, {"pair": "Ru–Ru", "distance_Å": 8.22, "neighbours": 2, "spins": "parallel", "J_meV": 0.7}, {"pair": "Ru–Ru", "distance_Å": 10.07, "neighbours": 16, "spins": "opposed", "J_meV": -0.06}, {"pair": "Ru–Ru", "distance_Å": 10.07, "neighbours": 8, "spins": "parallel", "J_meV": -0.03}]}, "measured": ["Measured on Sr2YRuO6 (P21/c): Curie-Weiss temperature -292 K."], "structure": {"cell": {"a": 8.223}, "sites": [["Sr", "8c", 0.25, 0.25, 0.25], ["Y", "4a", 0, 0, 0], ["Ru", "4b", 0.5, 0.5, 0.5], ["O", "24e", 0.265, 0, 0]], "relaxed_in": "r²SCAN", "starting_structure": "a guess, made by putting other elements into a known structure and scaling its cell"}, "ground_state": {"method": "r²SCAN", "program": "dft", "energy_above_hull_meV_per_atom": 38, "magnetic_order": "antiferromagnetic"}, "notes_on_the_results": {"notes": ["In this calculation it is an insulator.", "All of one atom's couplings add up to: Ru +15.0 meV. In such a sum each counts as positive where it favours this order. The model fades them out between 7 and 14 Å, and each sum is of the faded ones, though the chief couplings are given whole. Pairs that the crystal's symmetry relates have different couplings in this order, which no Heisenberg model on a rigid lattice would give. The couplings are therefore averaged, and then add up to: Ru +37.4 meV. In the model, parallel spins lie 64 meV per spin above this order, with the structure held.", "In the model this order is stable against every small turn, so no spiral, canting or other order lies lower. That is for the averaged couplings. With those that were calculated, a small turn lowers this order's energy markedly, so a canted state or another order may lie lower.", "In a classical Monte Carlo (UppASD) it orders at 68 K, against 145 K in mean field. Couplings that oppose this order cancel 46% of those that favour it. The Monte Carlo's figure is sensitive to errors in that share.", "Magnons, by UppASD's linear spin-wave theory without anisotropy: their band is 47 meV wide, and long waves travel at 29 km/s in the fastest direction and 10 in the slowest.", "Since the couplings that were calculated leave this order far from stable, neither its ordering temperatures nor its magnons count as values.", "The remaining notes are on the crystal's structure and ground state.", "The crystal lies 38 meV per atom above another structure of this formula, one from the Materials Project in space group P2_1/c.", "Without a U, the gap in r²SCAN of a compound with moments on an open d shell can be several times too narrow.", "The ground state leaves out spin–orbit coupling, which is strong on Ru, and can change or remove the moments, and with them the order and any gap."]}, "run_times": {"this_property": ["r²SCAN single point (20 atoms, 64 k-points, spin-polarised, light settings): 15 s on 4 vCPUs (AMD EPYC).", "r²SCAN single point with exchange couplings (20 atoms, 108 k-points, spin-polarised): 2.3 min on 16 vCPUs (AMD EPYC).", "UppASD, classical Heisenberg Monte Carlo temperature scan with the model's ground state and spin waves (2 spins and 78 couplings per cell, supercells of some thousands of spins): 34 s on 16 vCPUs (AMD EPYC).", "Together these used 47 vCPU-minutes."]}}